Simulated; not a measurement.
{"formula": "Ba2RhPtIn4", "space_group": "Amm2", "property": "plasma frequency and Fermi velocity", "method": {"name": "r²SCAN", "program": "The DFT code and BoltzTraP2 26.3.1", "known_error": "In our tests on 28 metals, its plasma frequencies missed the measured ones by 13% in the median and were mostly too high, most of all in the magnets Fe and FeSn, at 1.7 and 2.6 times the measured."}, "notes": ["BoltzTraP2 interpolated the bands from 1145 irreducible k-points. The sums over the Fermi surface are at 300 K, without spin–orbit coupling. The plasma frequency is Drude's, unscreened. All electrons are taken to have one mean free path λ, which isn't calculated. Correlations that make electrons heavier are left out."], "structure": {"cell": {"a": 8.042, "b": 4.562, "c": 11.597}, "sites": [["Ba", "2a", 0, 0, 0], ["Ba", "2b", 0.5, 0, 0.0991], ["Rh", "2a", 0, 0, 0.2637], ["Pt", "2b", 0.5, 0, 0.8263], ["In", "4c", 0.1897, 0, 0.7157], ["In", "4c", 0.3029, 0, 0.3805]], "relaxed_in": "r²SCAN", "starting_structure": "a calculated one from the Open Quantum Materials Database"}, "values": {"plasma_frequency_eV": 3.64, "rms_fermi_velocity_1e5_m_per_s": 5.46, "resistivity_times_mean_free_path_1e-16_ohm_m2": 21.4, "lowest_plasma_frequency_eV": 3.37, "highest_plasma_frequency_eV": 3.78, "resistivity_times_mean_free_path_along_best_axis_1e-16_ohm_m2": 20.0, "resistivity_times_mean_free_path_along_worst_axis_1e-16_ohm_m2": 23.9}, "ground_state": {"method": "r²SCAN", "program": "dft", "energy_above_hull_meV_per_atom": 0, "magnetic_order": "none"}, "notes_on_the_results": {"notes": ["The plasma frequency is 3.78 eV along b, 3.75 along a and 3.37 along c, with a root mean square of 3.64. On their own k-mesh, these sums have 0.45 states per eV and atom at the Fermi level.", "The resistivity times λ is 20.0 × 10⁻¹⁶ Ω m² along b, 20.7 along a and 23.9 along c, with a harmonic mean of 21.4."]}, "run_times": {"this_property": ["r²SCAN single point with band energies (8 atoms, 240 k-points, bands at 70 k-points): 34 s on 4 vCPUs (AMD EPYC).", "r²SCAN single point with band energies, 6 runs (8 atoms, 240 k-points): from 22 s (bands at 172 k-points) to 54 s (bands at 1,145 k-points) on 16 vCPUs (AMD EPYC), summing to 3.3 min.", "BoltzTraP2, band interpolation and Boltzmann transport, 4 runs (8 atoms, 5 bands): from 3 s (70 irreducible k-points) to 8 s (1,145 irreducible k-points) on 4 vCPUs (AMD EPYC), summing to 20 s.", "Together these used 56 vCPU-minutes."]}}